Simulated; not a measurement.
{"film": "amorphous Ga–Zn oxide (Ga:Zn = 1:5)", "defect": "two H in an oxygen vacancy", "method": "Plane-wave PAW DFT in VASP 6.6.1, with the potentials In_d, Ga_d_GW, Zn, O and H, at 450 eV, in a periodic amorphous cell of about 72 metal atoms, made self-consistent at the one k-point (¼, ¼, ¼). Each run begins with a rough one in PBEsol, which in a charged cell gives a BRMIX warning, as it starts from neutral atoms. Every run is a single point at a structure that r²SCAN relaxed in our DFT code, in a cell that a learned potential had quenched. A defect's structure is a minimum from a search about one site. It needn't be the lowest there, nor its charge the stable one. The cell has one defect for about 100 O, and a uniform background cancels any charge. Its O are matched to the perfect film's by the least movement, which also names any vacant site, and a distance from the defect is from the nearest of that site and its H. r²SCAN and LAK are meta-GGAs, and HSE06 is a screened hybrid. A shift is a core electron's binding energy, as XPS sees it, less its element's mean in the perfect cell. An initial-state shift has no hole, and is that of the depth of r²SCAN's 1s level, for the metals too. A shift with the hole comes from the cost in total energy of taking an electron from one atom's O 1s, In 3d, Ga 2p or Zn 2p shell and out of the cell, while the valence electrons relax, without spin, and the atoms and the other core electrons are held. That cost less the 1s level's depth is set against its mean over eight O, or two atoms of that metal, drawn at random from the perfect cell, and the difference is added to the initial-state shift. A defect's cell is aligned with the perfect one on the levels of the half of the atoms that lie furthest from the defect. The atoms described are any hydroxyl's O, the nearest metal to any H on metal and, where electrons are trapped, the nearby metal or pair of metals whose spheres gain most s electrons in r²SCAN. Beside an H, those must also match the metals that hold the electrons in our DFT code. If that leaves no O or no metal, the most changed one is added, which is that within 4 Å whose 1s level the defect moves most, up or down. In, Ga and Zn count as bonded to O within 2.65, 2.35 and 2.5 Å, and to H within 2.45, 2.2 and 2.25, and H to O within 1.3.", "film's_making": "The film is modelled by 7 cubic, periodic and stoichiometric cells of 150 atoms, with no surface and no hydrogen of their own. A learned potential cooled each from a melt, at 30 K/ps from 1,900 to 700 K, at no pressure. Most compositions were cooled more slowly, but those like this one then tend to crystallise. 1 more of this film's cells was dropped for beginning to crystallise. r²SCAN relaxed the cells to zero pressure, though a cube keeps a shear stress of about 1 GPa, and aged them: it put a vacancy (neutral, and +2) or a proton at each O, or a hydride beside each metal atom, relaxed, undid that and relaxed again, and kept any form that was over 0.04 eV lower with no O–O or metal–metal bond. A wider search can still find lower ones. A sputtered or ALD film isn't made so, and its structure may differ.", "known_errors": "An initial-state shift can have the wrong sign beside a defect: in our first 450 or so defects, r²SCAN's hole added 0.4 to 1.0 eV at a hydroxyl, and took 0.3 to 1.0 eV from a metal with trapped electrons, 0.2 ± 0.1 from a hydride's metal and 0.1 ± 0.2 from an O beside a vacancy. Beside a charged defect that was alone, with no free carriers, the shifts would be roughly 0.2 eV higher for each positive charge and lower for each negative one, which can be 100% of them, and that isn't added. The few drawn atoms leave the zero of the shifts with a hole unsure by about 0.04 eV, or 8% of a shift of 0.5 eV. In five defects' cells, a cutoff of 600 eV or four k-points moved r²SCAN's shifts by at most 0.01 eV, or 2% of their mean size. Between gases, such shifts were within about 5% of those of PySCF with all electrons, though each metal had only two or three gases. No larger cell was tried, and no second code has repeated a film.", "lab_check": "Against hydroxyls' measured O 1s shifts in eight crystalline hydroxides and oxyhydroxides, r²SCAN's were 14% (0.16 eV) off on average, mostly too small, which passes our bar of 25%. LAK's and HSE06's were 12% off. In amorphous InGaZnO₄, ZnGa₂O₄ and ZnAl₂O₄, seven separations of O 1s from a metal's line, less the same in that metal's own oxide, were 92% (0.23 eV) off in r²SCAN, which misses that bar, though the sources themselves scatter by 0.1 to 0.3 eV. The shifts of metal–metal bonds in GaSe and InSe had the right sign and were 33% too small, but are too few for a test. No shift at a vacancy or a hydride was checked.", "series": "XPS shifts: pairs of H in oxygen vacancies in amorphous Ga–Zn oxide (Ga:Zn = 1:5)", "cell": {"name": "cell 3, site 84", "atoms_with_no_defect": "Ga12 Zn60 O78", "side_Å": 12.41, "film's_density_g/cm³": 5.27}, "charge": "0", "hydrogen_is": "two H on metals", "metals_about_the_vacant_site_in_the_perfect_film": "Ga2Zn", "atoms_within_4_Å_of_the_defect_or_described_below,_by_their_numbers_in_this_cell,_xyz_in_Å": "the vacant site: -0.31 0.04 0.10; H 149: 0.00 0.00 0.00; H 150: -1.05 2.22 -1.76; Ga 4: 0.27 -0.50 -1.52; Zn 54: 0.54 2.65 -1.58; Zn 42: -1.54 1.73 -3.29; Zn 31: 1.24 1.06 0.79; O 106: 0.51 0.73 2.56; O 132: 1.22 0.86 -2.31; O 101: -3.37 1.19 -2.72; O 94: -1.30 -1.56 2.09; Ga 9: -2.62 -0.40 1.60; O 112: -1.36 -0.87 -2.32; O 108: 1.54 -1.86 -1.46; O 146: -1.86 3.40 -4.27; O 90: 2.83 -0.23 0.63; O 114: -3.28 -0.23 -0.10; O 104: 1.17 3.99 -2.83; Zn 59: 2.25 -2.05 0.35; O 86: 1.19 2.92 0.26; O 91: -2.41 1.27 2.27; Zn 66: -0.11 4.19 -4.30; Ga 5: -3.11 -0.46 -1.91; Ga 3: 0.19 -1.07 3.32; O 144: -1.26 0.84 -5.05; Zn 17: -2.72 5.05 -3.45; Zn 20: -1.08 1.40 3.66", "about_this_form": ["The film doesn't go back once this defect is undone, so its changes include a lasting rearrangement."], "atoms": [{"line": "O 1s of atom 90", "is": "the most changed O within 4 Å", "neighbours_(and_how_many_O_each_metal_has)": "Zn at 1.92 Å (3 O), Zn at 1.99 Å (4 O), Zn at 2.00 Å (4 O), Zn at 2.06 Å (3 O)", "from_the_defect_Å": 2.91, "in_the_perfect_film": "Zn at 1.95 Å (4 O), Zn at 2.00 Å (4 O), Zn at 2.01 Å (4 O), Zn at 2.02 Å (4 O)", "moved_from_there_Å": 0.26, "initial-state_shift_in_r²SCAN_eV": 0.79, "of_which_the_change_from_the_perfect_film_eV": 0.65, "shift_with_the_hole_eV": {"r²SCAN": 0.62, "LAK": 0.61, "HSE06": 0.65}}, {"line": "Ga 2p of atom 4", "is": "the nearest metal to an H on metal", "neighbours": "O at 1.84, 1.85 and 1.87 Å; H at 1.62 Å; nearest metal Zn at 2.95 Å", "from_the_defect_Å": 1.62, "in_the_perfect_film": "O at 1.82, 1.84, 1.84 and 1.85 Å; nearest metal Zn at 3.05 Å", "moved_from_there_Å": 0.21, "initial-state_shift_in_r²SCAN_eV": 0.58, "of_which_the_change_from_the_perfect_film_eV": 0.41, "shift_with_the_hole_eV": {"r²SCAN": 0.44, "LAK": 0.42, "HSE06": 0.45}}, {"line": "Zn 2p of atom 54", "is": "the nearest metal to an H on metal", "neighbours": "O at 1.94, 1.98 and 2.05 Å; H at 1.66 Å; nearest metal Zn at 2.84 Å", "from_the_defect_Å": 1.66, "in_the_perfect_film": "O at 1.96, 1.97, 2.02 and 2.06 Å; nearest metal Zn at 2.90 Å", "moved_from_there_Å": 0.33, "initial-state_shift_in_r²SCAN_eV": 0.5, "of_which_the_change_from_the_perfect_film_eV": 0.37, "shift_with_the_hole_eV": {"r²SCAN": 0.2, "LAK": 0.19, "HSE06": 0.21}}], "other_atoms_within_4_Å": {"columns": "the atom (and its neighbours), its distance from the defect in Å, its initial-state shift in r²SCAN, and the change in that from the perfect film, in eV", "rows": ["Zn 42 (3 O and 1 H, was 5 O) 1.68 0.36 0.48", "Zn 31 (3 O and 1 H, was 4 O) 1.81 0.88 0.68", "O 106 (GaZn3) 2.68 0.18 -0.25", "O 132 (GaZn2, was GaZn3) 2.70 0.12 -0.28", "O 101 (Ga2Zn) 2.72 0.26 0.24", "O 94 (Ga3) 2.74 0.55 0.22", "Ga 9 (4 O) 2.79 0.25 0.23", "O 112 (Ga2Zn, was Ga2Zn2) 2.79 0.61 0.14", "O 108 (GaZn3) 2.83 0.66 0.06", "O 146 (Zn4) 2.89 -0.46 -0.22", "O 114 (Ga2Zn) 2.99 0.52 0.20", "O 104 (Zn4) 3.04 0.20 0.46", "Zn 59 (3 O, was 4 O) 3.06 1.18 0.74", "O 86 (Zn4) 3.10 0.23 -0.06", "O 91 (GaZn2, was GaZn3) 3.26 -0.29 0.16", "Zn 66 (4 O) 3.35 -0.08 -0.08", "Ga 5 (4 O) 3.38 0.35 0.21", "Ga 3 (5 O, was 4 O) 3.44 0.46 0.44", "O 144 (Zn4) 3.58 -0.20 -0.04", "Zn 17 (4 O) 3.69 -0.59 -0.14", "Zn 20 (4 O) 3.89 0.15 -0.08"]}, "initial-state_shifts_in_r²SCAN_of_the_cell's_77_O": {"mean_change_from_the_perfect_film_of_the_13_within_4_Å_eV": 0.1, "greatest_eV": {"here": 0.83, "at_the_same_sites_in_the_perfect_film": 0.77}, "number_over_+0.8_eV": {"here": 1, "at_the_same_sites_in_the_perfect_film": 0}}, "mean_seconds_for_one_hole_on_16_vCPUs,_with_the_last_two_starting_from_r²SCAN's_orbitals": {"the start in PBEsol": 319, "r²SCAN": 293, "LAK": 445, "HSE06": 2397}, "run_times": ["r²SCAN ground state, with core levels and field gradients, in VASP, 2 runs (150 to 151 atoms): 329 to 829 s each on 16 vCPUs (AMD EPYC).", "single points with a core hole in r²SCAN, then LAK, then HSE06, in VASP, 3 runs (151 atoms): 2,336 to 4,442 s each on 16 vCPUs (AMD EPYC, Intel Xeon).", "LAK ground state, with core levels and field gradients, in VASP (151 atoms): 439 s on 16 vCPUs (Intel Xeon).", "HSE06 ground state, with core levels and field gradients, in VASP (151 atoms): 3,059 s on 16 vCPUs (AMD EPYC)."]}